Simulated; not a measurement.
{"formula": "La4Bi2O9", "space_group": "P1", "property": "point defect", "of": {"defect": "La vacancy", "site": ["La", "1a", 0.0465, 0.6783, 0.3611]}, "method": {"name": "r²SCAN supercell at one k-point, searched from several starting structures in PBEsol, corrected for its size, and set against HSE06's band edges", "program": "VASP 6.6.1, with our DFT code for the band edges and the permittivity, and pydefect 0.10.1 for the correction"}, "notes": ["The remaining notes are on the crystal's structure and ground state.", "With spin–orbit coupling a gap in r²SCAN is usually too narrow, so it needn't be nearer the real one than the gap without."], "caution": "Some of these results are doubtful; see the notes after them.", "values": {"host_band_gap_eV": 3.61, "stable_charges": [0, -1, -3], "further_charges_may_be_stable": true, "transition_levels": [{"charges": "0/-1", "above_valence_band_eV": 1.45, "below_conduction_band_eV": 2.16}, {"charges": "-1/-3", "above_valence_band_eV": 1.45, "below_conduction_band_eV": 2.16}], "formation_energy_with_fermi_level_at_valence_band_top_eV": {"0": 1.46, "-1": 2.9, "-3": 5.8}, "formation_energy_with_fermi_level_in_mid_gap_eV": 0.39, "growth_for_these_energies": {"favours_the_defect": "most", "chemical_potentials_from_elements_at_0_K_eV": {"La": -7.53}, "in_equilibrium_with": ["the phases into which the crystal would decompose, in its place", "solid La₂O₃ from the Materials Project", "solid La₃Bi₅O₁₂ (structure by analogy)", "solid La₃BiO₇ from Alexandria"]}, "opposite_growth": {"chemical_potentials_from_elements_at_0_K_eV": {"La": -5.72}, "in_equilibrium_with": ["the phases into which the crystal would decompose, in its place", "elemental Bi", "solid La₂O₃ from the Materials Project", "solid La₃Bi₅O₁₂ (structure by analogy)"], "adds_to_formation_energy_eV": 1.81}, "unpaired_electrons": {"0": 1, "-1": 0, "-3": 0}, "capture_of_a_carrier": {"charge_before": 0, "captures": "electron", "zero_phonon_line_eV": 2.16, "relaxation_energy_eV": 1.18, "mean_phonon_energy_meV": 69, "huang_rhys_factor": null, "classical_barrier_to_nonradiative_capture_eV": 0.2, "emission_peak_if_radiative_eV": 0.98, "emission_width_at_300_K_eV": 0.72}}, "structure": {"cell": {"a": 5.815, "b": 5.842, "c": 9.325, "alpha": 108.78, "beta": 93.94, "gamma": 92.45}, "sites": [["La", "1a", 0, 0, 0], ["La", "1a", 0.0092, 0.3597, 0.723], ["La", "1a", 0.0465, 0.6783, 0.3611], ["La", "1a", 0.5638, 0.4941, 0.0176], ["Bi", "1a", 0.4609, 0.8434, 0.7441], ["Bi", "1a", 0.6219, 0.0811, 0.3179], ["O", "1a", 0.1668, 0.598, 0.5796], ["O", "1a", 0.2702, 0.1703, 0.8591], ["O", "1a", 0.2928, 0.7077, 0.9003], ["O", "1a", 0.3832, 0.7468, 0.2599], ["O", "1a", 0.7608, 0.6578, 0.844], ["O", "1a", 0.7666, 0.1747, 0.8648], ["O", "1a", 0.8241, 0.8332, 0.1748], ["O", "1a", 0.837, 0.3302, 0.2028], ["O", "1a", 0.8519, 0.0498, 0.4926]], "relaxed_in": "r²SCAN", "starting_structure": "a calculated one from the Materials Project"}, "ground_state": {"method": "r²SCAN", "program": "our DFT code", "energy_above_hull_meV_per_atom": 96, "magnetic_order": "none"}, "notes_on_the_results": {"notes": ["Charges from +3 to −3 were calculated, in a supercell of 60 atoms whose images lie 10.6 Å apart. There, at one mean-value k-point, away from Γ, VASP relaxed 41 defect structures with PBEsol, and then, with r²SCAN, the best at each charge that the defect held. A relaxation stops, often at its first step in the second functional, once it is predicted to gain under 4 meV more in the first or 8 meV in the second, and that gain is counted. One that runs out of steps may have up to 50 meV left. The size correction (after Kumagai and Oba) uses a static permittivity of 11 to 25 by axis. Of three sites it is on the one that is lowest at a charge of −3, by 1.39 and 1.76 eV in PBEsol. Its other charges were started only there, and on another site its levels may differ. Of the four sites that La has, only three were calculated.", "Aligned by the mean electrostatic potential, HSE06's valence-band top lies 0.43 eV below r²SCAN's, and its conduction-band bottom 0.29 eV above r²SCAN's, whose gap is 2.89 eV with the supercell's settings. These values leave out spin–orbit coupling, which narrows the ground state's gap by 0.13 eV. Unless it is said below, a deep level stays put while those edges move, so its depth changes by that edge's shift.", "The level (−1/−3) takes more than one electron at once, but there the charge −2 lies 0.01 eV higher with its hole self-trapped (and its self-interaction taken out), so near that a negative U isn't shown.", "At a charge of −3, one O atom nearby moves 3.5 Å away from the site, and then has 3 La at 2.40 to 2.61 Å and 1 Bi at 2.40 Å. At a charge of −1, one O atom nearby moves 3.7 Å, into the empty site, and then has 1 O at 1.48 Å, while one other O atom moves 2.8 Å away from the site. At a charge of 0, with one unpaired electron and 95% of the atoms' spin on two O, one O atom nearby moves 3.5 Å, into the empty site, and then has 1 O at 1.36 Å, while one other O atom moves 2.9 Å away from the site. At a charge of +2, with one unpaired electron and 94% of the atoms' spin on two O, one O atom nearby moves 3.5 Å, into the empty site, and then has 1 O at 1.35 Å, while one other O atom moves 3.1 Å away from the site.", "These energies put the crystal 96 meV per atom above its competing phases of other formulas, so it is taken as level with them, which narrows the chemical potentials' range or fixes them.", "At a charge of 0 the defect can capture an electron from the conduction-band bottom, which frees 2.16 eV. The atoms then move, by 4.7 amu^½ Å in mass-weighted distance, and give 1.18 eV to phonons, so the emission peaks at 0.98 eV. Of that relaxation, 0.32 eV is the correction for the cell's size, mostly for the ions' polarisation beyond it. The motion and its forces are only those within the cell. By the forces that set off that motion, the phonons' mean energy is 69 meV, and so the Huang–Rhys factor is 17. That makes the band 0.67 eV wide at half its height in the cold, and 0.72 eV at 300 K. The two states' parabolas cross 0.20 eV up, which is the classical barrier to capture without light. Any error in HSE06's gap passes into these energies. Stiff modes rule the phonons' mean energy, and far softer ones the atoms' motion, so that Huang–Rhys factor can't be trusted. The electron is taken from its band's edge, though by this method it first traps itself in this crystal, by 0.72 eV, which would lower the zero-phonon line by as much. In our tests in GaN, this method's emission peaks were 0.15 to 0.9 eV too low.", "At a charge of +3, +1 and −1 at least one starting structure didn't settle, or rearranged the whole cell, and is left out. At a charge of −1 or above, the vacancy's holes can bond the anions around it in many ways. So further starting structures brought those anions together, or moved one towards the empty site. The most promising new structures, if any, were also relaxed in r²SCAN, and count where it finds them clearly lower. A still lower one isn't ruled out. Much of the conduction-band bottom lies on La, whose 4f levels r²SCAN misplaces, so the defect's levels are less sure than usual.", "These further numbers aren't settled. States at a charge of +3 and +1 aren't counted, since this method can't put a further, loosely held hole on the same footing as the trapped first one. If they are counted, then by r²SCAN's own states, at +3, +2, +1, 0, −1, −2 and −3, without the trapped one, (+3/+2) lies 0.22 eV above the valence-band top, (+2/+1) lies 0.47 eV above the valence-band top and (+1/0) lies 0.74 eV above the valence-band top.", "At a charge of +2, but for the move of the valence-band top to HSE06's, holes are bound hardly more deeply than in the perfect crystal, if at all, and may lie on the host. So that charge isn't counted. A separate search, for the crystal's doping limits, found this defect lower, with a formation energy at the valence-band top of 8.94 eV at a charge of −4, though perhaps on another site. So a stable charge or a level may be missing or wrong here. Whether a charge more positive than 0 is stable isn't known, since that turns on an energy that this method can't give.", "These numbers aren't settled, and are only for information. With the Fermi level at the valence-band top, the formation energy came out at 0.25 eV at a charge of +2. Counted from the valence-band top, the runs put the level (+2/0) at 0.60 eV.", "With the Fermi level at the valence-band top, the formation energy is 4.36 eV at a charge of −2. By these runs that charge is never stable.", "O₂ is taken as no richer than at 1000 K and 1 bar, and all else is at 0 K. With the Fermi level less than 1.67 eV below the conduction-band bottom its energy is below zero, so it would form until it had pushed the Fermi level back. No growth is in equilibrium with so unstable a crystal. Its own atoms' chemical potentials are on average 0.10 eV higher than those that are used, and one element's may be many times that, which would shift the formation energies, but not the levels.", "The size correction reaches 1.9 eV, so the energy at a charge of −3 is less sure. Only the nearest neighbours are listed, so longer bonds may be left out. In such a compound of Bi, HSE06's gap may be too wide as well as too narrow, and the levels' depths err with it. The edges' error also passes into the formation energies of charged states, and of those with a shallow or localised carrier.", "The remaining notes are on the crystal's structure and ground state.", "The crystal's relaxation moved far from the starting structure.", "Without spin–orbit coupling, a wide gap in r²SCAN of an oxide of Bi is typically within about 10% of the measured edge of absorption."], "on_the_method": {"known_error": "This sort of defect wasn't checked systematically, but donors' levels deeper than 0.1 eV were 0.4 eV from measured ones on average, and anion vacancies' 0.6 eV; formation energies were 0.5 eV off for Schottky and Frenkel pairs, nearly all in halides, and a like calculation of neutral oxygen vacancies was 0.8 eV off."}}, "run_times": {"this_property": ["Our DFT code, r²SCAN single point (15 atoms, 36 k-points): 20 s on 4 vCPUs (Intel Xeon 6975P-C).", "Our DFT code, HSE06 single point with band energies (15 atoms, 36 k-points, bands at 3 k-points): 2.9 min on 16 vCPUs (AMD EPYC).", "Our DFT code, r²SCAN single point with band energies (15 atoms, 75 k-points, bands at 4 k-points): 68 s on 4 vCPUs (Intel Xeon Platinum 8124M).", "Our DFT code, r²SCAN DFPT Γ-point phonons, permittivity and Born charges with their ground state (15 atoms, 36 k-points, further k-points of its own for the field's response): 65 s on 16 vCPUs (AMD EPYC).", "pydefect, finite-size charge corrections, 57 runs: 1 to 5 s each on 4 vCPUs, summing to 2.8 min.", "Its runs, timed or not, include those on the perfect crystal, and any on an element, but not those behind its hull of competing phases."]}}